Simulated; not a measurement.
{"formula": "TiPdPtZn", "space_group": "I-4m2", "property": "electric field gradients and quadrupole couplings", "method": {"name": "r²SCAN", "program": "our DFT code", "known_error": "These runs use's own PAW data, which differ from the ground state's."}, "notes": ["The gradients are for atoms at rest. Vzz is the tensor's principal value of largest size. A coupling is the size of eQVzz/h, for the isotope's tabulated quadrupole moment Q (Stone, IAEA, INDC(NDS)-0833, 2021).", "Spin–orbit coupling is left out, which can move the gradients at and beside Pt. In our tests it moved some heavy elements' by next to nothing, and Bi's in Bi₂Se₃ by over half.", "We haven't compared a gradient at Pt with measurement, so the known error doesn't cover it."], "caution": "Some of these results are doubtful; see the notes after them.", "values": {"sites": {"Ti": {"Vzz_1e21_V_per_m2": -0.22, "asymmetry": 0.0, "isotope": "49Ti", "quadrupole_coupling_size_MHz": 1.34, "highest_NQR_line_MHz": 0.287}, "Pd": {"Vzz_1e21_V_per_m2": -1.4, "asymmetry": 0.0, "isotope": "105Pd", "quadrupole_coupling_size_MHz": 22.3, "highest_NQR_line_MHz": 6.7}, "Pt": {"Vzz_1e21_V_per_m2": -8.34, "asymmetry": 0.0, "Vzz_axis": "along c"}, "Zn": {"Vzz_1e21_V_per_m2": -0.18, "asymmetry": 0.0, "isotope": "67Zn", "quadrupole_coupling_size_MHz": 0.536, "highest_NQR_line_MHz": 0.161}}}, "structure": {"cell": {"a": 3.972, "c": 7.402}, "sites": [["Ti", "2a", 0, 0, 0], ["Pd", "2c", 0, 0.5, 0.25], ["Pt", "2d", 0, 0.5, 0.75], ["Zn", "2b", 0, 0, 0.5]], "relaxed_in": "r²SCAN", "starting_structure": "a calculated one from the Alexandria database"}, "ground_state": {"method": "r²SCAN", "program": "our DFT code", "energy_above_hull_meV_per_atom": 16, "magnetic_order": "none"}, "notes_on_the_results": {"notes": ["By Löwdin's projections in our DFT code, Pt's d orbitals hold 9.05 electrons, and dxy + dx²−y² − (dxz + dyz)/2 − dz² is 0.00, with z along the axis of Vzz. These counts move charge from anions to cations, so they compare only between sites with like neighbours, and to about 0.03 electron. A positive imbalance makes Vzz more positive, but uneven p orbitals, which aren't counted, often outweigh it.", "The gradient at Pd and Pt is what is left of large parts that cancel. In our repeats of gradients over 0.3 × 10²¹ V/m² that passed our other checks, our DFT code's and VASP's sizes differed by over a quarter at 3 of 36 sites of Pd.", "At Ti, Pd and Zn, a coarser mesh of k-points may change the gradient by up to a quarter, or by 0.04 × 10²¹ V/m² where it is small."]}, "run_times": {"this_property": ["Our DFT code, r²SCAN single point with electric field gradients (4 atoms, 18,000 k-points): 2.2 min on 4 vCPUs (Intel Xeon).", "Our DFT code, r²SCAN single point with electric field gradients on a coarser k-mesh as a check (4 atoms, 6,912 k-points): 78 s on 4 vCPUs (Intel Xeon).", "Our DFT code, r²SCAN single point (4 atoms, 3,456 k-points): 34 s on 4 vCPUs (AMD EPYC).", "Together these used 16 vCPU-minutes."]}}